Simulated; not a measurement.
{"formula": "Ge2ON2", "space_group": "Cmc2_1", "property": "point defect", "of": {"defect": "S on N's site"}, "method": {"name": "HSE06 supercell at one k-point, with the atoms held where r²SCAN left them after a search in PBEsol, and corrected for its size", "program": "VASP 6.6.1, with our DFT code for the band gap and the permittivities, and pydefect 0.10.1 for the correction", "known_error": "Twenty donors' levels were 0.13 eV from measured ones on average, but the eight deeper than 0.1 eV were 0.3 off and the worst 1.2."}, "notes": ["Charges from +1 to −1 were calculated, in a supercell of 60 atoms whose images lie 9.8 Å apart. There, at one mean-value k-point, away from Γ, VASP relaxed twelve defect structures with PBEsol, and then, with r²SCAN, the best at each charge that the defect held. A relaxation stops, often at its first step in the second functional, once it is predicted to gain under 4 meV more in the first or 8 meV in the second, and that gain is counted. One that runs out of steps may have up to 50 meV left. The size correction (after Kumagai and Oba) uses a static permittivity of 6.6 to 7.6 by axis.", "Only the nearest neighbours are listed, so longer bonds may be left out.", "The remaining notes are on the crystal's structure and ground state.", "The gap in r²SCAN is typically 20 to 30% too narrow, by our tests."], "caution": "Some of these results are doubtful; see the notes after them.", "structure": {"cell": {"a": 9.33, "b": 5.775, "c": 5.124}, "sites": [["Ge", "8b", 0.1751, 0.1542, 0], ["O", "4a", 0, 0.2404, 0.0817], ["N", "8b", 0.2083, 0.1283, 0.6508]], "relaxed_in": "r²SCAN", "starting_structure": "a measured one from the Crystallography Open Database"}, "values": {"host_band_gap_eV": 4.43, "stable_charges": [1, -1], "transition_levels": [{"charges": "+1/-1", "above_valence_band_eV": 3.74, "below_conduction_band_eV": 0.69}]}, "ground_state": {"method": "r²SCAN", "program": "our DFT code", "energy_above_hull_meV_per_atom": 4, "magnetic_order": "none"}, "notes_on_the_results": {"notes": ["VASP then ran HSE06 on four of the defect's structures and on the perfect cell, with the atoms held. Those are the states that were stable in r²SCAN or might become so, and the hybrid hasn't tested any other charge. The valence-band top is the perfect cell's highest level, moved by r²SCAN's step from its k-point to the true top, and the gap of 4.4 eV is HSE06's by our DFT code.", "As the Fermi level rises through the gap, the defect's charge goes from +1 to −1. (+1/−1) lies 3.74 eV above the valence-band top and 0.69 eV below the conduction-band bottom. It takes more than one electron at once (negative U), and there the charge 0 lies 0.38 eV higher.", "Counting from the valence-band top, the study from r²SCAN's energies, in the same gap, has (+1/−1) at 3.63 eV.", "At a charge of +1, it has 3 Ge at 2.22 to 2.27 Å, where N had 3 Ge at 1.83 Å, and lies 0.7 Å off the site. At a charge of −1, it has 2 Ge at 2.14 Å and 1 O at 2.60 Å, where N had 3 Ge at 1.83 Å (of which 1 Ge is now 3.17 Å away), and lies 0.5 Å off the site, and one Ge atom has moved 1.5 Å away from the defect's site.", "HSE06 often makes so wide a gap too narrow, by a few tenths of an eV or, in the widest, by over 2 eV, so levels may lie further from one edge or both than is given, and one just inside the true gap may be missed.", "The remaining notes are on the crystal's structure and ground state.", "Only estimates put some other structures of this formula higher, so one may still be lower. They rest partly on a stored DFT result in VASP's r²SCAN, shifted by a fit to the scale of our DFT code's r²SCAN, and partly on structures that a learned potential relaxed, and DFT didn't."]}, "run_times": {"this_property": ["Our DFT code, r²SCAN single point (10 atoms, 72 k-points): 11 s on 4 vCPUs (AMD EPYC).", "Our DFT code, HSE06 single point with band energies (10 atoms, 48 k-points, bands at 2 k-points): 41 s on 16 vCPUs (AMD EPYC).", "Our DFT code, r²SCAN single point with band energies (10 atoms, 180 k-points, bands at 4 k-points): 15 s on 4 vCPUs (AMD EPYC).", "Our DFT code, r²SCAN DFPT Γ-point phonons, permittivity and Born charges with their ground state (10 atoms, 72 k-points, further k-points of its own for the field's response): 11 s on 16 vCPUs (AMD EPYC).", "pydefect, finite-size charge corrections, 17 runs: 2 to 4 s each on 4 vCPUs, summing to 42 s.", "Its runs, timed or not, include those on the perfect crystal, and the semilocal search for the defect's structures."]}}